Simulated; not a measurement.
{"series": "HfF4* → HfF3* + F*, on the clean faces of conductors", "what_changes": "the face", "about": "These values are gathered from the members' own records, and the series may have further members that aren't given here. A pair of members is compared in the methods that have both. The methods disagree on it if two put it in opposite orders, each by more than any stated margin, and it's otherwise too close to tell if one is within that margin. Signs are counted likewise. A percentage is null where the mean size is within the margin. Agreement between methods doesn't show that they're right.", "quantities": [{"quantity": "the reaction's energy, in eV", "methods_and_checks": ["Plane-wave PAW DFT. rev-vdW-DF2 made the structures and vibrations, from starts that learned potentials proposed, and r²SCAN+rVV10, optB88-vdW and RPBE are single points on those structures. optB88-vdW is close kin to rev-vdW-DF2, so their agreement shows little, and RPBE has no dispersion, so it binds large fragments too weakly. A star marks what is adsorbed. Each fragment is alone in its cell on a clean face, where a film that grows is crowded and rough. Energies are electronic, with no zero-point energy unless they say so. Against 9 binding energies of H, O and small molecules on Ru, Rh and Ir, derived from measurements, the mean absolute error was 0.33 eV (29% of the mean size) in rev-vdW-DF2, 0.49 (43%) in r²SCAN+rVV10, 0.33 (29%) in optB88-vdW and 0.29 (25%) in RPBE. In rev-vdW-DF2, all of them were too strong. RPBE's error is mostly that of NH₃ and two alkanes, which it binds too weakly or not at all. In rev-vdW-DF2, 7 differences between them of over 0.2 eV (0.61 on average) were 25% off, and 100% had the right sign. So rev-vdW-DF2 missed our pass mark (0.2 eV and 25%, with differences under 50% off and 85% right in sign). Trends between faces are barely tested. No measured case had a halogen, a precursor or a large ligand, or was on Mo or a compound. In all 26 whole reactions that were checked against tabulated enthalpies (of metal halides, carbonyls and RuO₄), all four methods put the way from the gaseous precursor to the film too far uphill, by a mean 1.6 to 1.9 eV a molecule (47% to 57% of the mean size). Their spread doesn't show this error, and how it's shared among the steps is unknown."], "members": [{"member": "HfN(100)", "rev-vdW-DF2": 0.37, "r²SCAN+rVV10": 0.34, "optB88-vdW": 0.33, "RPBE": 0.2}, {"member": "HfSi(210)", "rev-vdW-DF2": 0.42, "r²SCAN+rVV10": 0.54, "optB88-vdW": 0.43, "RPBE": 0.16}], "agreement": {"margin": 0.05, "all methods but RPBE": {"on_each_member's_sign": {"agree": 2, "disagree": 0}, "on_each_pair's_order": {"agree": 0, "disagree": 0, "too_close_to_tell": 1}}, "all methods": {"on_each_member's_sign": {"agree": 2, "disagree": 0}, "on_each_pair's_order": {"agree": 0, "disagree": 0, "too_close_to_tell": 1}}, "r²SCAN+rVV10 against rev-vdW-DF2": {"on_each_member's_sign": {"agree": 2, "disagree": 0}, "on_each_pair's_order": {"agree": 0, "disagree": 0, "too_close_to_tell": 1}, "mean_difference": 0.045, "mean_absolute_difference_as_percent_of_the_mean_size": 19.0, "mean_absolute_difference_in_changes_between_members_as_percent_of_their_mean_size": null}, "optB88-vdW against rev-vdW-DF2": {"on_each_member's_sign": {"agree": 2, "disagree": 0}, "on_each_pair's_order": {"agree": 0, "disagree": 0, "too_close_to_tell": 1}, "mean_difference": -0.015, "mean_absolute_difference_as_percent_of_the_mean_size": 6.3, "mean_absolute_difference_in_changes_between_members_as_percent_of_their_mean_size": null}, "RPBE against rev-vdW-DF2": {"on_each_member's_sign": {"agree": 2, "disagree": 0}, "on_each_pair's_order": {"agree": 0, "disagree": 0, "too_close_to_tell": 1}, "mean_difference": -0.215, "mean_absolute_difference_as_percent_of_the_mean_size": 54.4, "mean_absolute_difference_in_changes_between_members_as_percent_of_their_mean_size": null}}}, {"quantity": "the barrier, as the rise from the reactants to the highest of them, the top and the products, in eV", "methods_and_checks": ["Plane-wave PAW DFT. rev-vdW-DF2 made the structures and vibrations, from starts that learned potentials proposed, and r²SCAN+rVV10, optB88-vdW and RPBE are single points on those structures. optB88-vdW is close kin to rev-vdW-DF2, so their agreement shows little, and RPBE has no dispersion, so it binds large fragments too weakly. A star marks what is adsorbed. Each fragment is alone in its cell on a clean face, where a film that grows is crowded and rough. Energies are electronic, with no zero-point energy unless they say so. Against 15 barriers of small molecules on Ru, Rh, Ir and NiAl, derived from measurements (three are those of functionals that match molecular beams, one of them RPBE), the mean absolute error was 0.41 eV (46% of the mean size) in rev-vdW-DF2, 0.50 (55%) in r²SCAN+rVV10, 0.35 (39%) in optB88-vdW and 0.16 (18%) in RPBE. On average rev-vdW-DF2 put the 7 from the gas 0.56 eV (77%) too low, the 5 splittings on the surface 0.29 eV (31%) too low and the 3 recombinations 0.28 eV (22%) too high. In rev-vdW-DF2, 29 differences between them of over 0.2 eV (0.87 on average) were 58% off, and 86% had the right sign. So rev-vdW-DF2 missed our pass mark (0.2 eV and 25%, with differences under 50% off and 85% right in sign). RPBE met it. Trends between faces are barely tested. No measured case had a halogen, a precursor or a large ligand, or was on Mo or a silicide. In all 26 whole reactions that were checked against tabulated enthalpies (of metal halides, carbonyls and RuO₄), all four methods put the way from the gaseous precursor to the film too far uphill, by a mean 1.6 to 1.9 eV a molecule (47% to 57% of the mean size). Their spread doesn't show this error, and how it's shared among the steps is unknown."], "members": [{"member": "HfN(100)", "rev-vdW-DF2": 1.23, "r²SCAN+rVV10": 1.29, "optB88-vdW": 1.2, "RPBE": 1.19}, {"member": "HfSi(210)", "rev-vdW-DF2": 0.82, "r²SCAN+rVV10": 0.93, "optB88-vdW": 0.82, "RPBE": 0.47}], "agreement": {"margin": 0.05, "all methods but RPBE": {"on_each_member's_sign": {"agree": 2, "disagree": 0}, "on_each_pair's_order": {"agree": 1, "disagree": 0}}, "all methods": {"on_each_member's_sign": {"agree": 2, "disagree": 0}, "on_each_pair's_order": {"agree": 1, "disagree": 0}}, "r²SCAN+rVV10 against rev-vdW-DF2": {"on_each_member's_sign": {"agree": 2, "disagree": 0}, "on_each_pair's_order": {"agree": 1, "disagree": 0}, "mean_difference": 0.085, "mean_absolute_difference_as_percent_of_the_mean_size": 8.3, "mean_absolute_difference_in_changes_between_members_as_percent_of_their_mean_size": 12.2}, "optB88-vdW against rev-vdW-DF2": {"on_each_member's_sign": {"agree": 2, "disagree": 0}, "on_each_pair's_order": {"agree": 1, "disagree": 0}, "mean_difference": -0.015, "mean_absolute_difference_as_percent_of_the_mean_size": 1.5, "mean_absolute_difference_in_changes_between_members_as_percent_of_their_mean_size": 7.3}, "RPBE against rev-vdW-DF2": {"on_each_member's_sign": {"agree": 2, "disagree": 0}, "on_each_pair's_order": {"agree": 1, "disagree": 0}, "mean_difference": -0.195, "mean_absolute_difference_as_percent_of_the_mean_size": 19.0, "mean_absolute_difference_in_changes_between_members_as_percent_of_their_mean_size": 75.6}}}]}